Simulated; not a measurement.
{"formula": "Sc6NbO12", "space_group": "R-3", "property": "magnetic ground state among collinear orders", "method": {"name": "r²SCAN", "program": "dft", "known_error": "On oxides and halides that come out as metals without a U in our tests, it told rightly whether a magnet has a net moment or is an antiferromagnet in 25 of 44, and gave moments to 32 of 38 that have no magnetic order. Its competing phases and elements may have used one too. Put on one zero, their energies agreed within 0.13 meV per atom in nine of ten, but about one magnetic run in fifty ended in another state."}, "notes": ["The moments are spins alone, and a site's is that within a sphere whose radius is about 0.4 of its atom's shortest bond.", "A label such as O1 counts that element's sites, in the structure's order.", "No start had opposed spins.", "Without a U, r²SCAN can turn an insulating oxide or halide with moments into a metal.", "r²SCAN can give a metal moments that are too large, or that the real one lacks, and can choose the wrong order."], "caution": "Some of these results are doubtful; see the notes after them.", "values": {"magnetic_order": "ferromagnetic", "kind_of_order_is_decided_in_this_method": false, "net_moment_μB_per_formula_unit": 1.0, "magnetisation_T": 0.054, "site_moments_μB": {"O1": 0.09, "O2": 0.09}, "spin_polarisation_at_fermi_level_percent": -92, "list_of_orders": [{"order": "parallel spins", "energy_meV_per_magnetic_atom": 0}, {"order": "no moments", "energy_meV_per_magnetic_atom": 2.1}]}, "structure": {"cell": {"a": 9.28, "c": 8.731}, "sites": [["Sc", "18f", 0.0352, 0.2516, 0.642], ["Nb", "3a", 0, 0, 0], ["O", "18f", 0.0263, 0.1935, 0.8803], ["O", "18f", 0.026, 0.2146, 0.394]], "relaxed_in": "r²SCAN", "starting_structure": "a calculated one from the Alexandria database"}, "ground_state": {"method": "r²SCAN", "program": "dft", "energy_above_hull_meV_per_atom": 72}, "notes_on_the_results": {"notes": ["By their coarse meshes of k-points, the list's energies can be several meV off.", "The polarisation is averaged over about 0.1 eV, and is negative since it favours the minority spin.", "The magnetic order is undecided, since the lowest states are too close to rank with confidence. One of them has no moments, and the values are for another.", "This is the lowest state found from two collinear starts. The list's distances and energies, per O, are from rougher runs with fewer k-points, on the structure relaxed from parallel spins. With the full k-points, and relaxed only where that promised a gain, the best other state lies 2.1 meV per O higher.", "The ground state's Fermi level lies about 0.2 eV below a gap of about 4.0 eV, with 1 hole between them for every 19 atoms. The majority spin has a gap of 4.22 eV, with the Fermi level within 0.05 eV of its lower edge."]}}